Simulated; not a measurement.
{"title": "On fluorinated β-Ga₂O₃(010), with 11.6 F per nm², SOCl₂ hands one Cl to one Ga atom, and leaves with one of the surface's halogen atoms", "sort": "barrier of a ligand exchange", "process": "A model of a step in thermal atomic layer etching. Materials and reagents are varied systematically, so this pair needn't be a known or workable etch.", "equation": "F* + SOCl₂ → Cl* + SOFCl", "notation": "A star marks what is bound to the surface. Each gas is the one written molecule, though some would condense or form dimers, as those of Al and Ga do strongly.", "surface": "fluorinated β-Ga₂O₃(010), with 11.6 F per nm². The reacting atom is one of the top Ga atoms, chosen for its bonds to F. It starts with 3 F and 2 O as neighbours, of which no F is terminal. Only paths that hand the ligand to that atom were searched.", "series": [{"series": "On fluorides and fluorinated surfaces, SOCl₂ hands one Cl to a metal atom, and leaves with one of the surface's halogen atoms", "what_changes": "the surface", "here": "fluorinated β-Ga₂O₃(010), with 11.6 F per nm²"}, {"series": "On fluorinated β-Ga₂O₃(010), with 11.6 F per nm², a reagent hands one Cl to one Ga atom, and leaves with one of the surface's halogen atoms", "what_changes": "the reagent", "here": "SOCl₂"}], "method": {"slab": "The slab was cut from the bulk crystal, with 6 planes, of which the lowest 2 are held. Some of the top layer's O were each exchanged for two F, at places that were sought with the learned potential PET-MAD and ranked in r²SCAN+rVV10. Its back has the same ending, which is held too. For this record DFT relaxed all but the 48 held atoms of the slab's 136 (Ga₄₈O₅₆F₃₂), in a periodic cell of 11.59 by 12.21 Å at 104° (1.37 nm²) that is 27.5 Å high.", "dft": "Plane-wave PAW DFT, with a cutoff of 570 eV (around which the plane waves fade out), the Γ point alone, Gaussian smearing of 0.02 eV and a dipole correction. Each gas is one molecule in a box, at the same cutoff. Structures were converged on r²SCAN+rVV10's own forces, to 0.03 eV/Å unless a doubt says otherwise, by our optimiser, in which a learned potential only chooses the next point. Each energy is then a single point with a search for lower electronic states, magnetic ones included. The values in HSE06-D3(BJ), rev-vdW-DF2, RPBE and ωB97M-V are such single points on r²SCAN+rVV10's structures, and not those methods' own minima or saddles. RPBE has no dispersion term, so can put a state that dispersion binds, as it does a large adsorbed molecule, far too high.", "search": "Paths were searched with the potential PET-MAD (PET-MAD-S 1.6, learned from r²SCAN without spin), with D3(BJ) added. From 32 choices of reacting atoms it relaxed 216 poses with the bonds half made, tried to climb from 40 of them to saddles, and drove the bonds from 20 other starts, and found 26 paths, repeats included. The choices were of these sorts: S goes to a terminal F that isn't bonded to that Ga atom; S goes to a bridging F of the same Ga atom; S goes to a bridging F that isn't bonded to that Ga atom. 5 of the lowest paths were then tried in the DFT run that was kept. The record gives one that runs downhill from the gas if there is one, and otherwise the lowest, preferring those without side reactions. A lower path, or another reaction altogether, may exist. Any barrier between the gas and the path's start wasn't searched for in DFT. Where a path's products lie above its saddle, it was ranked mostly by their energy in the potential.", "zero_point_terms": "They are harmonic, from the vibrations of 13 atoms at and around the reacting bonds, with all the others held.", "warnings": "The optimiser's points go through the program's interface for dynamics, which can warn of a trajectory's energy whenever the search jumps to an unrelated structure. A real change of electronic state at a given structure shows against its single point, and is then listed as a doubt."}, "known_errors": ["This sort missed our check against the temperatures at which chlorosilanes begin to exchange Cl for F on fluoride powders, which tests only an order. Over 14 cases, the path's highest point over the free reagent in r²SCAN+rVV10 put 16 of 22 like pairs (73%) in the measured order, where the mark was 75% and chance gives 50%. No other reagent or sort of surface was tested. Si(CH₃)₄, which doesn't react, lay above SiCl₄ on 5 of the 5 fluorides that have both values, where the mark was 5 of 6. No single step's measured barrier was found.", "A search with twice the effort and another seed led DFT to a highest saddle or a product over 0.1 eV lower in 8 of 28 repeated cases (by up to 1.19 eV), and to another sort of outcome in 3. On bare oxides alone, it found a lower one in 4 of 7. A finer k-mesh changed 14 cases' energies by 0.003 eV on average (0.4% of their mean size), and by at most 0.01.", "Molecules and crystals passed our check of the changes between like cases, against measured or tabulated enthalpies, which include the vibrations that these energies lack. r²SCAN+rVV10's mean errors, with their shares of the enthalpies' mean size, were 0.17 eV (5%) for 19 sublimations of halides, 0.10 eV (9%) for 13 gaseous dimers and adducts, 0.31 eV (33%) for 9 gas reactions that each exchange two to four F for Cl (half of it from InF₃ alone) and 0.33 eV (35%) for 4 reactions that form gaseous acetylacetonates. In the first two groups its values mostly lie above the enthalpies. On r²SCAN+rVV10's structures the four shares were 4, 8, 50 and 52% in HSE06-D3(BJ); 11, 10, 39 and 46% in rev-vdW-DF2; 43, 42, 41 and 53% in RPBE; 4, 5, 35 and 24% in ωB97M-V.", "Energies are electronic ones, extrapolated to no smearing, with no zero-point, thermal or entropy terms and no spin–orbit coupling. They hold for this slab and coverage, and the slab's size wasn't varied for this case.", "No deeper bound state was searched for in this case."], "reacting_bonds": {"site_and_mechanism": "S goes to a bridging F that isn't bonded to that Ga atom", "bonds_to_form": ["Cl140–Ga125", "S137–F130"], "bonds_to_break": ["S137–Cl140"]}, "outcome": "No saddle was found on this path, and the barrier is unknown. The path ran downhill, but from a shallow minimum 0.56 eV above the adsorbed complex, and the way there wasn't calculated. So from that complex this path needs at least that much.", "values": [{"quantity": "barrier", "definition": "No saddle was found, in r²SCAN+rVV10. The other methods didn't test that.", "eV": null}, {"quantity": "adsorption energy", "definition": "The energy of the adsorbed complex less that of the reactants apart. It's negative where the gas binds, before it reacts. Only places near the reacting sites were searched.", "eV": {"r²SCAN+rVV10": -1.12, "HSE06-D3(BJ)": -1.09, "rev-vdW-DF2": -0.84, "RPBE": 0.02, "ωB97M-V": -1.18}, "agreement": "The slab's 4 methods with dispersion agree on the sign, and span 0.34 eV, or 30% of r²SCAN+rVV10's value.", "zero_point_term_to_add_eV": {"r²SCAN+rVV10": 0.04}}, {"quantity": "reaction energy", "definition": "The energy of the products apart less that of the reactants apart. It's negative where the step releases energy. The surface after was relaxed from this path's end, and may not be in its lowest form.", "eV": {"r²SCAN+rVV10": -0.28, "HSE06-D3(BJ)": -0.4, "rev-vdW-DF2": -0.25, "RPBE": -0.12, "ωB97M-V": -0.4}, "agreement": "The slab's 4 methods with dispersion agree on the sign, and span 0.15 eV, or 54% of r²SCAN+rVV10's value. RPBE, without dispersion, has the same sign as r²SCAN+rVV10.", "zero_point_term_to_add_eV": {"r²SCAN+rVV10": 0.01}}, {"quantity": "reaction energy before anything leaves", "definition": "The energy of the path's end less that of the reactants apart.", "eV": {"r²SCAN+rVV10": -0.9, "HSE06-D3(BJ)": -0.85, "rev-vdW-DF2": -0.67, "RPBE": 0.34, "ωB97M-V": -0.93}, "agreement": "The slab's 4 methods with dispersion agree on the sign, and span 0.26 eV, or 29% of r²SCAN+rVV10's value. RPBE, without dispersion, has the opposite sign to r²SCAN+rVV10.", "zero_point_term_to_add_eV": {"r²SCAN+rVV10": 0.03}}, {"quantity": "desorption energy of what leaves", "definition": "The energy of the products apart less that of the path's end. It includes the surface's relaxation afterwards, and no barrier to it was searched for.", "eV": {"r²SCAN+rVV10": 0.62, "HSE06-D3(BJ)": 0.44, "rev-vdW-DF2": 0.42, "RPBE": -0.46, "ωB97M-V": 0.54}, "agreement": "The slab's 4 methods with dispersion agree on the sign, and span 0.20 eV, or 32% of r²SCAN+rVV10's value. RPBE, without dispersion, has the opposite sign to r²SCAN+rVV10.", "zero_point_term_to_add_eV": {"r²SCAN+rVV10": -0.02}}, {"quantity": "reaction energy once the surface has settled", "definition": "The same equation's energy, with the surface after in the lowest form that a separate search found for the ligand on that atom. It was relaxed by DFT, at a cutoff of 570 eV throughout, and no path to it was calculated. This record's doubts don't cover that form.", "eV": {"r²SCAN+rVV10": -0.44, "rev-vdW-DF2": -0.37, "RPBE": -0.21, "HSE06-D3(BJ)": -0.55, "ωB97M-V": -0.54}, "agreement": "The slab's 4 methods with dispersion agree on the sign, and span 0.18 eV, or 41% of r²SCAN+rVV10's value. RPBE, without dispersion, has the same sign as r²SCAN+rVV10."}], "notes": ["DFT also converged a saddle of a proposed path, at -0.53 eV from the reactants apart, which isn't on the path that is given.", "DFT's first path began at -0.56 eV from the reactants apart in r²SCAN+rVV10, had no saddle, and left the barrier unknown. It then tried the proposed paths that have saddles. That gave a path whose saddles and end reach -0.90 eV, and whose reaction energy is -0.28 eV. It may have had no saddle, or a higher start. It was less sound or not clearly better, so this record gives the first. The first's reaction energy is -0.28 eV."], "states": {"about": "All of these are r²SCAN+rVV10's, unless a key names another method. An atom's number is its place in the cell, and a bonded neighbour is any atom within about 1.3 times the sum of the covalent radii, which at a saddle can be a mere contact. Energies count from the surface before the step, with any arriving gas far away. Stiff vibrations are the harmonic ones above 1300 cm⁻¹, of the atoms around the reacting bonds alone. A slab's gap and edges are those of the whole thin slab at its k-points, surface states and underside included, so they aren't the material's own. Where a molecule has no bound empty level, its LUMO is a state of its box. The dipole is the whole cell's, and is positive where its positive end is on top.", "in_order": [{"state": "the surface before the step", "is": "a minimum", "bonded_neighbours_Å": {"Ga125": "O102 1.85, O116 1.87, F109 1.93, F131 1.94, F129 1.98", "F130": "Ga128 1.97, Ga127 1.98"}, "bader_charges_e": {"Ga125": 2.11, "F130": -0.74}, "gap_eV": {"r²SCAN+rVV10": 3.34, "HSE06-D3(BJ)": 4.58}, "band_edges_from_the_vacuum_eV": {"r²SCAN+rVV10": {"highest_filled": -8.92, "lowest_empty": -5.59}, "HSE06-D3(BJ)": {"highest_filled": -9.83, "lowest_empty": -5.24}}, "dipole_e_Å": 0.0}, {"state": "the arriving gas", "is": "a molecule of SOCl₂", "lengths_Å": {"S137–Cl140": 2.09}, "bonded_neighbours_Å": {"S137": "O138 1.44, Cl139 2.09, Cl140 2.09", "Cl140": "S137 2.09"}, "bader_charges_e": {"S137": 1.76, "Cl140": -0.27}, "homo_lumo_gap_eV": {"r²SCAN+rVV10": 4.44, "HSE06-D3(BJ)": 5.38}}, {"state": "the adsorbed complex", "is": "a minimum off the path, the lowest that was found with the gas whole, which may lie at another site", "energy_eV": -1.12, "lengths_Å": {"S137–Cl140": 2.05, "O138–Ga128": 2.0, "S137–F135": 2.52}, "bonded_neighbours_Å": {"Ga128": "O113 1.89, O104 1.90, O138 2.00, F132 1.96, F112 1.98, F130 2.14", "F135": "Ga119 1.77", "S137": "O138 1.49, Cl139 2.02, Cl140 2.05", "O138": "S137 1.49, Ga128 2.00", "Cl140": "S137 2.05"}, "bader_charges_e": {"Ga128": 2.12, "F135": -0.73, "S137": 1.75, "O138": -1.29, "Cl140": -0.2, "sum over the atoms from the gas": 0.09}, "gap_eV": {"r²SCAN+rVV10": 3.38, "HSE06-D3(BJ)": 4.63}, "dipole_e_Å": 0.47, "other_bonds_since_the_reactants": "Ga128–O138 formed"}, {"state": "the path's start", "is": "a minimum", "energy_eV": -0.56, "lengths_Å": {"Cl140–Ga125": 2.33, "S137–F130": 2.62, "S137–Cl140": 2.41}, "other_bonds_since_the_reactants": "Ga118–Cl139 formed, and Ga125–F131 and Ga127–F130 parted"}, {"state": "the path's end", "is": "a minimum", "energy_eV": -0.9, "lengths_Å": {"Cl140–Ga125": 2.32, "S137–F130": 1.79, "S137–Cl140": 3.5}, "stiff_vibrations_per_cm": [1324], "bonded_neighbours_Å": {"Ga125": "O102 1.86, O116 1.89, F109 1.90, F129 2.01, Cl140 2.32", "F130": "S137 1.79, Ga128 2.06", "S137": "O138 1.42, F130 1.79, Cl139 2.04", "Cl140": "Ga125 2.32, Ga127 2.40"}, "bader_charges_e": {"Ga125": 2.01, "F130": -0.61, "S137": 2.06, "Cl140": -0.55}, "gap_eV": {"r²SCAN+rVV10": 3.37, "HSE06-D3(BJ)": 4.56}, "dipole_e_Å": 0.13, "other_bonds_since_the_reactants": "Ga127–Cl140 and Ga128–F131 formed, and Ga125–F131 and Ga127–F130 parted"}, {"state": "the surface after the step", "is": "a minimum", "lengths_Å": {"Cl140–Ga125": 2.34}, "bonded_neighbours_Å": {"Ga125": "O102 1.86, O116 1.88, F109 1.91, F129 2.02, Cl140 2.34", "Cl140": "Ga125 2.34, Ga127 2.34"}, "bader_charges_e": {"Ga125": 2.01, "Cl140": -0.52}, "gap_eV": {"r²SCAN+rVV10": 3.32, "HSE06-D3(BJ)": 4.51}, "band_edges_from_the_vacuum_eV": {"r²SCAN+rVV10": {"highest_filled": -8.82, "lowest_empty": -5.51}, "HSE06-D3(BJ)": {"highest_filled": -9.68, "lowest_empty": -5.16}}, "dipole_e_Å": 0.03, "other_bonds_since_the_reactants": "Ga127–Cl140 and Ga128–F131 formed, and Ga125–F131 parted"}, {"state": "the leaving gas", "is": "a molecule of SOClF", "lengths_Å": {"S137–F130": 1.61}, "stiff_vibrations_per_cm": [1303], "bonded_neighbours_Å": {"F130": "S137 1.61", "S137": "O138 1.43, F130 1.61, Cl139 2.09"}, "bader_charges_e": {"F130": -0.67, "S137": 2.22}, "homo_lumo_gap_eV": {"r²SCAN+rVV10": 5.14, "HSE06-D3(BJ)": 6.18}}]}, "structures": {"about": "Positions in Å of the reacting groups and the atoms that hold them, with the vacuum along +z. The minima and saddles are r²SCAN+rVV10's. The slab is periodic in its plane, so two bonded atoms may be printed a cell apart.", "the path's start": "O102 4.34 0.04 13.70; F109 5.79 2.20 14.80; O116 2.84 2.05 14.88; Ga118 3.12 3.94 14.90; Ga125 4.40 1.06 15.30; Ga127 1.57 -1.15 15.17; Ga128 -1.71 0.99 15.32; F129 5.79 -0.08 16.04; F130 -0.67 0.59 16.68; S137 1.52 1.84 17.41; O138 1.11 1.66 18.76; Cl139 1.48 3.95 17.06; Cl140 3.88 1.40 17.55", "the path's end": "O102 4.35 0.00 13.64; F109 5.70 2.17 14.82; O116 2.88 2.08 14.84; Ga118 3.12 3.94 14.89; Ga125 4.32 0.94 15.25; Ga127 1.49 -0.97 15.22; Ga128 -1.56 0.96 15.32; F129 5.91 0.02 16.08; F130 -1.21 1.89 17.13; S137 0.43 2.19 17.76; O138 0.25 2.02 19.16; Cl139 0.48 4.18 17.32; Cl140 2.97 -0.04 16.87"}, "run_times": ["search for a molecule's low forms with the learned potential OrbMol-v2, 2 runs (4 atoms): 10 to 12 s each on 8 vCPUs (AMD EPYC).", "search for the step's paths with the learned potential PET-MAD and D3(BJ) (140 atoms): 4,486 s on 16 vCPUs (AMD EPYC).", "r²SCAN+rVV10 relaxation, with the learned potential PET-MAD choosing the steps, 10 runs (136 to 140 atoms): 41 to 241 s each on 16 vCPUs (AMD EPYC, Intel Xeon).", "r²SCAN+rVV10 single point, with a search for lower electronic states, 14 runs (136 to 140 atoms): 69 to 296 s each on 16 vCPUs (AMD EPYC, Intel Xeon, Intel Xeon 6975P-C).", "r²SCAN+rVV10 relaxation of a molecule in the DFT code, with the learned potential PET-MAD choosing the steps, 4 runs (4 atoms): 16 to 70 s each on 8 vCPUs (AMD EPYC, Intel Xeon).", "r²SCAN+rVV10 single point of a molecule in the DFT code, with a search for lower electronic states, 6 runs (4 atoms): 19 to 86 s each on 8 vCPUs (AMD EPYC, AMD EPYC 9755, Intel Xeon).", "r²SCAN+rVV10 search for saddles and their ends in the DFT code, with the learned potential PET-MAD choosing the steps, 2 runs (140 atoms): 1,979 to 5,395 s each on 16 vCPUs (AMD EPYC, Intel Xeon).", "rev-vdW-DF2 single point of a molecule in the DFT code, with a search for lower electronic states, 4 runs (4 atoms): 14 to 41 s each on 8 vCPUs (AMD EPYC).", "RPBE single point of a molecule in the DFT code, with a search for lower electronic states, 4 runs (4 atoms): 9 to 23 s each on 8 vCPUs (AMD EPYC).", "HSE06-D3(BJ) single point of a molecule in the DFT code, with a search for lower electronic states, 4 runs (4 atoms): 22 to 52 s each on 8 vCPUs (AMD EPYC).", "ωB97M-V single point of a molecule in the DFT code, with a search for lower electronic states, 4 runs (4 atoms): 43 to 164 s each on 8 vCPUs (AMD EPYC).", "rev-vdW-DF2 single point, with a search for lower electronic states, 3 runs (136 atoms): 44 to 89 s each on 16 vCPUs (AMD EPYC).", "RPBE single point, with a search for lower electronic states, 3 runs (136 atoms): 32 to 56 s each on 16 vCPUs (AMD EPYC).", "HSE06-D3(BJ) single point, with a search for lower electronic states, 2 runs (136 atoms): 14 to 18 s each on one H200.", "ωB97M-V single point, with a search for lower electronic states, 2 runs (136 atoms): 35 to 41 s each on one H100.", "rev-vdW-DF2 single points on 3 structures in the DFT code, with a search for lower electronic states, 2 runs (140 atoms): 187 to 286 s each on 16 vCPUs (AMD EPYC, Intel Xeon).", "RPBE single points on 3 structures in the DFT code, with a search for lower electronic states, 2 runs (140 atoms): 148 to 158 s each on 16 vCPUs (AMD EPYC, Intel Xeon).", "HSE06-D3(BJ) single points on 3 structures in the DFT code, with a search for lower electronic states, 2 runs (140 atoms): 46 s each on one H100.", "ωB97M-V single points on 3 structures in the DFT code, with a search for lower electronic states, 2 runs (140 atoms): 108 to 116 s each on one H100.", "r²SCAN+rVV10 force constants by finite differences in the DFT code, 6 runs (136 to 140 atoms): 540 to 1,556 s each on 16 vCPUs (AMD EPYC, Intel Xeon, Intel Xeon 6975P-C).", "r²SCAN+rVV10 force constants by finite differences in the DFT code, 2 runs (4 atoms): 74 to 127 s each on 8 vCPUs (AMD EPYC).", "ωB97M-V single point, with a search for lower electronic states (136 atoms): 46 s on one H200.", "search for low forms with the learned potential PET-MAD and D3(BJ) (136 atoms): 863 s on 16 vCPUs (Intel Xeon).", "HSE06-D3(BJ) single point, with a search for lower electronic states (136 atoms): 16 s on one H100.", "r²SCAN+rVV10 relaxation of a molecule in the DFT code, with the learned potential OrbMol-v2 choosing the steps, 2 runs (4 atoms): 31 to 32 s each on 16 vCPUs (AMD EPYC)."]}